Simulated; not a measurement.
{"formula": "Na3Ce2(CO3)4F", "space_group": "P6_3/mmc", "property": "phonon spectrum", "method": {"name": "harmonic phonons by finite displacements in r²SCAN+U", "program": "Our DFT code for the forces and phonopy 4.13 for the interpolation, with our own scripts for the force constants and sums", "known_error": "In our tests of r²SCAN, 11 of 136 crystals with a measured structure had an imaginary mode, and in 7 crystals whose lowest mode was at 20i to 73i cm⁻¹, VASP's lay within 9 cm⁻¹ of it."}, "notes": ["The force constants are from frozen waves at 4 distinct wavevectors, on a superlattice that is at least 10 Å across. One 10.5 Å across wasn't run, since it might have passed our limits on one calculation's memory, time or number of runs.", "The LO–TO splitting is from Born charges and ε∞ found by perturbation theory in our DFT code with PBEsol+U, on the crystal as relaxed in PBEsol+U, with a U of 4 eV on Ce, so the longitudinal modes and the highest frequency are less sure than the rest.", "The optical frequencies at Γ are without the shift of the longitudinal modes.", "The zone's boundary is listed only where a wave doubles the cell.", "The dispersion's lines are in the reciprocal axes of the conventional cell, and run from Γ up to the wave that doubles the primitive cell. A point with * is interpolated, which is least sure for the lowest branches, and can make a real mode imaginary. At ζ = 0 the longitudinal modes have their shift for that direction. Only the lowest and the highest modes are listed, and … stands for the rest.", "A negative frequency is an imaginary one.", "The remaining notes are on the crystal's structure and ground state.", "In our tests on UO₂, CeO₂ and CeF₃, the gap in r²SCAN+U was about 1 to 3 eV too narrow (against the measured gaps in Chen and Kaltsoyannis, J. Phys. Chem. C 126, 11426, 2022; Lukens et al., Chemical Science, 2023; and Itoh et al., Journal of Luminescence, 2009).", "r²SCAN+U can choose the wrong magnetic order, or give one to a crystal that really has none."], "caution": "Some of these results are doubtful; see the notes after them.", "structure": {"cell": {"a": 5.076, "c": 22.643}, "sites": [["Na", "2b", 0, 0, 0.25], ["Na", "4f", "1/3", "2/3", 0.5237], ["Ce", "4f", "1/3", "2/3", 0.1449], ["C", "4e", 0, 0, 0.0626], ["C", "4f", "1/3", "2/3", 0.6765], ["O", "12k", 0.1463, 0.2926, 0.0617], ["O", "12k", 0.1876, 0.3752, 0.6752], ["F", "2c", "1/3", "2/3", 0.25]], "relaxed_in": "r²SCAN+U (U = 1 eV on Ce)", "starting_structure": "a calculated one from the Materials Project"}, "values": {"has_imaginary_modes": true, "most_imaginary_frequency_cm-1": -100, "most_imaginary_at": "A", "highest_frequency_cm-1": 1564, "optical_frequencies_at_gamma_cm-1": [-100, -100, -65, -65, 21, 21, 38, 38, 50, 50, 75, 84, 84, 89, 91, 91, 106, 106, 113, 113, 118, 118, 122, 122, 130, 132, 132, 133, 133, 135, 135, 150, 150, 155, 155, 157, 160, 160, 162, 162, 174, 174, 182, 182, 187, 187, 188, 188, 193, 196, 196, 202, 202, 203, 203, 204, 204, 204, 204, 214, 223, 223, 229, 229, 240, 240, 249, 249, 254, 255, 266, 270, 270, 270, 273, 273, 302, 316, 320, 394, 433, 679, 679, 679, 679, 682, 682, 682, 682, 711, 711, 711, 711, 712, 712, 712, 712, 847, 853, 860, 860, 866, 876, 893, 893, 1103, 1103, 1103, 1103, 1105, 1106, 1106, 1107, 1401, 1401, 1401, 1401, 1422, 1422, 1423, 1423, 1480, 1480, 1480, 1480, 1493, 1493, 1494, 1494], "highest_longitudinal_frequency_at_gamma_cm-1": 1564, "frequencies_at_zone_boundary_cm-1": {"A": [-100, -100, -65, -65, 13, 13, 13, 13, 42, 42, 45, 45, 45, 45, 87, 87, 87, 87, 109, 109, 109, 109, 115, 115, 121, 121, 121, 121, 132, 132, 132, 132, 135, 135, 152, 152, 152, 152, 161, 161, 161, 161, 177, 177, 177, 177, 186, 186, 187, 187, 187, 187, 201, 201, 201, 201, 202, 202, 203, 203, 206, 206, 225, 225, 225, 225, 246, 246, 246, 246, 254, 254, 266, 266, 272, 272, 272, 272, 300, 300, 318, 318, 433, 433, 679, 679, 679, 679, 682, 682, 682, 682, 711, 711, 711, 711, 712, 712, 712, 712, 853, 853, 860, 860, 875, 875, 893, 893, 1103, 1103, 1103, 1103, 1106, 1106, 1106, 1106, 1401, 1401, 1401, 1401, 1422, 1422, 1422, 1422, 1480, 1480, 1480, 1480, 1493, 1493, 1493, 1493], "M": [-48, -32, -13, 44, 69, 76, 79, 82, 84, 84, 90, 91, 96, 97, 101, 102, 104, 104, 109, 110, 118, 123, 130, 140, 142, 146, 155, 155, 155, 157, 158, 160, 161, 162, 165, 167, 169, 171, 172, 174, 175, 176, 186, 188, 190, 194, 197, 199, 199, 201, 202, 202, 203, 206, 218, 220, 223, 226, 226, 228, 231, 234, 235, 236, 244, 245, 246, 246, 248, 249, 251, 257, 260, 263, 268, 274, 276, 278, 286, 300, 309, 321, 362, 363, 674, 674, 678, 678, 688, 688, 690, 690, 712, 712, 713, 713, 728, 728, 732, 732, 845, 845, 858, 858, 858, 858, 889, 890, 1094, 1094, 1094, 1095, 1095, 1095, 1097, 1097, 1393, 1393, 1420, 1420, 1454, 1458, 1472, 1473, 1485, 1486, 1490, 1501, 1521, 1535, 1554, 1561], "L": [-43, -43, 32, 32, 73, 73, 80, 80, 84, 84, 91, 91, 96, 96, 101, 101, 104, 104, 110, 110, 120, 120, 134, 134, 149, 149, 153, 153, 155, 155, 159, 159, 161, 161, 166, 166, 168, 168, 174, 174, 179, 179, 186, 186, 194, 194, 199, 199, 199, 199, 199, 199, 204, 204, 219, 219, 226, 226, 226, 226, 233, 233, 236, 236, 244, 244, 247, 247, 248, 248, 251, 251, 263, 263, 271, 271, 277, 277, 291, 291, 316, 316, 362, 362, 674, 674, 678, 678, 688, 688, 690, 690, 712, 712, 713, 713, 728, 728, 732, 732, 845, 845, 858, 858, 858, 858, 889, 889, 1094, 1094, 1094, 1094, 1095, 1095, 1097, 1097, 1393, 1393, 1420, 1420, 1456, 1456, 1472, 1472, 1485, 1485, 1495, 1495, 1528, 1528, 1558, 1558]}, "dispersion_cm-1": {"(ζ, 0, 0)": {"ζ = 0": [-100, -100, -65, -65, 0, 0, 0, 21, 21, 38, 38, 50, 50, 75, 84, 84, 89, 91, 91, 106, 106, 113, 118, 118, "…", 1480, 1480, 1480, 1480, 1493, 1493, 1494, 1564], "ζ = 1/4*": [-71, -68, -35, -22, 40, 64, 70, 75, 78, 79, 81, 85, 90, 95, 95, 95, "…", 1492, 1501, 1519, 1541, 1562], "ζ = 1/2": [-48, -32, -13, 44, 69, 76, 79, 82, 84, 84, 90, 91, 96, 97, 101, "…", 1501, 1521, 1535, 1554, 1561]}, "(ζ, ζ, 0)": {"ζ = 0": [-100, -100, -65, -65, 0, 0, 0, 21, 21, 38, 38, 50, 50, 75, 84, 84, 89, 91, 91, 106, 106, 113, 118, 118, "…", 1480, 1480, 1480, 1480, 1493, 1493, 1494, 1564], "ζ = 1/3*": [43, 43, 71, 71, 85, 85, 90, 94, 100, 103, 104, 104, 107, 107, 110, 112, 112, 114, 118, 119, "…", 1502, 1506, 1506, 1522, 1522, 1527, 1529], "ζ = 1/2": [-48, -32, -13, 44, 69, 76, 79, 82, 84, 84, 90, 91, 96, 97, 101, "…", 1501, 1521, 1535, 1554, 1561]}, "(0, 0, ζ)": {"ζ = 0": [-100, -100, -65, -65, 0, 0, 0, 21, 21, 38, 38, 50, 50, 75, 84, 84, 89, 91, 91, 106, 106, 113, 113, 118, 118, "…", 1423, 1423, 1480, 1480, 1480, 1480, 1493, 1493, 1494, 1494], "ζ = 1/4*": [-100, -100, -65, -65, 6, 6, 18, 18, 21, 41, 41, 49, 49, 62, 85, 85, 90, 90, 101, 107, 107, 112, 112, "…", 1423, 1423, 1480, 1480, 1480, 1480, 1493, 1493, 1494, 1494], "ζ = 5/12*": [-100, -100, -65, -65, 11, 11, 15, 15, 35, 44, 44, 46, 46, 49, 86, 86, 88, 88, 108, 108, 110, 110, 111, 119, "…", 1423, 1423, 1480, 1480, 1480, 1480, 1493, 1493, 1493, 1493], "ζ = 1/2": [-100, -100, -65, -65, 13, 13, 13, 13, 42, 42, 45, 45, 45, 45, 87, 87, 87, 87, 109, 109, 109, 109, 115, 115, 121, 121, 121, 121, 132, 132, 132, 132, 135, 135, 152, 152, 152, 152, 161, 161, 161, 161, 177, 177, 177, 177, 186, 186, "…", 1106, 1106, 1401, 1401, 1401, 1401, 1423, 1423, 1423, 1423, 1480, 1480, 1480, 1480, 1493, 1493, 1493, 1493]}}, "density_of_states": {"bin_width_cm-1": 100, "percent_of_modes": [10, 28, 21, 3, 0, 0, 6, 6, 6, 0, 5, 1, 0, 1, 8, 3], "percent_imaginary": 1.4}, "mean_frequency_cm-1": null, "zero_point_energy_meV_per_atom": null, "vibrational_entropy_J_per_K_mol_atoms": null, "isochoric_heat_capacity_J_per_K_mol_atoms": null}, "ground_state": {"method": "r²SCAN+U", "program": "our DFT code", "energy_above_hull_meV_per_atom": 3, "magnetic_order": "ferromagnetic", "kind_of_order_is_decided_in_this_method": false}, "notes_on_the_results": {"notes": ["There are imaginary modes at 4 of the 4 wavevectors that were calculated. The lowest calculated mode is 100i cm⁻¹ at A. It has 100% of its kinetic energy on O, and moves the atoms mostly perpendicular to c. O moves furthest. So the crystal would distort at 0 K, unless zero-point motion prevents it. Heat can make such a structure stable, which harmonic phonons can't show.", "The sums over the modes don't count as values, since they need every mode to be real. With every imaginary mode, which is 1.4% of all, taken as a real one of the same size, the sums over the zone give a mean frequency of 496 cm⁻¹, a zero-point energy of 92.3 meV per atom, and at 298 K an entropy of 21.2 and a heat capacity of 16.8 J/(K·mol of atoms). The lowest gap in the spectrum runs from 324 to 359 cm⁻¹.", "The forces are those of its calculated ferromagnetic order at 0 K.", "The remaining notes are on the crystal's structure and ground state.", "The magnetic order is undecided, since the lowest states are too close to rank with confidence."]}, "run_times": {"this_property": ["Our DFT code, r²SCAN+U single point, 70 runs (spin-polarised): from 65 s (44 atoms, 72 k-points) to 65 min (88 atoms, 36 k-points) on 16 vCPUs (AMD EPYC), summing to 33 h.", "Our DFT code, r²SCAN+U single point, with its SCF unconverged (88 atoms, 36 k-points, spin-polarised): 72 min on 16 vCPUs (AMD EPYC).", "Our DFT code, PBEsol+U single point, 2 runs (44 atoms, 25 k-points, spin-polarised): 36 to 55 s each on 4 vCPUs (AMD EPYC).", "Our DFT code, PBEsol+U single point (44 atoms, 128 k-points, spin-polarised): 25 s on 16 vCPUs (AMD EPYC).", "Our DFT code, PBEsol+U search for the lowest filling of the orbitals (44 atoms, 9 k-points, spin-polarised, light settings): 2.5 min on 4 vCPUs (AMD EPYC).", "Our DFT code, PBEsol+U relaxation (44 atoms, 25 k-points, spin-polarised, 9 steps): 1.9 min on 16 vCPUs (AMD EPYC).", "Our DFT code, PBEsol+U single point with band energies, 2 runs (44 atoms, 128 k-points, spin-polarised): 45 s (bands at 15 k-points) and 50 s (bands at 24 k-points) on 16 vCPUs (AMD EPYC).", "Our DFT code, PBEsol+U DFPT permittivity and Born charges with their ground state (44 atoms, 25 k-points, spin-polarised): 5.0 min on 16 vCPUs (AMD EPYC).", "phonopy, phonon spectrum and thermal properties from given force constants (44 atoms): 8 s on 4 vCPUs (AMD EPYC).", "phonopy, phonon density of states from given force constants (44 atoms): 3 s on 4 vCPUs (AMD EPYC).", "phonopy, phonon dispersion from given force constants (44 atoms): 2 s on 4 vCPUs (AMD EPYC).", "Together these used 557 vCPU-hours."]}}